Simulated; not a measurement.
{"material": "ZrO2 with Sr on 3.12% of the cation sites and compensating vacancies on 1.56% of the O sites, as a (001) film at +2% biaxial strain", "series": ["Fluorite oxides with 1 Sr on cation sites and 1 anion vacancy, in a cell of 32 formula units, as a (001) film at +2% strain: the host changes", "ZrO2 with 1 Sr on cation sites and 1 anion vacancy, in a cell of 32 formula units, as a (001) film: the strain changes", "ZrO2 with 1 X on cation sites and 1 anion vacancy, in a cell of 32 formula units, as a (001) film at +2% strain: the element X changes", "ZrO2 with n Sr on cation sites and n anion vacancies, in a cell of 32 formula units, as a (001) film at +2% strain: the number n changes"], "method": "Plane-wave PAW DFT in our DFT code, with static nuclei, in a neutral periodic cell of 32 formula units, Zr31SrO63. Structures were searched with the learned potential PET-MAD, which also proposed the steps, and relaxed on r²SCAN+rVV10's forces at the k-point (¼, ¼, ¼). Values in r²SCAN, PBEsol and LDA are each relaxed again in that functional, on its own lattice, and HSE06's are single points on the r²SCAN+rVV10 structures. Energies, gaps and charges are taken on four k-points that include Γ, after a search for lower electronic states, which also tries spin in the main method, and in the others if the gap is narrow. A gap is between the last filled and the first empty level there, a defect's included. The smooth cutoff is centred at 570 eV, or 510 eV in HSE06. The film is a bulk cell with no surfaces, whose plane is held at this strain from the same composition's stress-free polar phase (positive is tensile). It can stretch and shear out of that plane. The polar phase's long axis is a, its polar and spacer layers alternate along b, and its polar axis is c. Space groups are those of the pure oxides. The starting state was tested for a plateau by relaxing its atoms further, towards 0.001 eV/Å, and then its cell if they moved, and any fall of over 0.5 meV per formula unit was kept. The reversed states and any minimum on a route weren't tested so. The cations are in one fixed quasi-random arrangement. Coordinations are Hoppe's effective ones, with their weighted bond lengths. The dopants' and vacancies' sites aren't searched again in the reversed state, so it can differ in energy. Uniform reversal is a climbing elastic band on which the rows of anions along c are held in step, as is the ions' net shift along a and b. The atoms are otherwise free. A barrier is its top over the starting state. That top wasn't tested for a second unstable direction, so a lower way may lie beside it. The polarisation is half the charge that a reversal moves along c, by Berry phases. Those phases, and the images' and the reversed state's energies, are at (¼, ¼, ¼). The steepest slope is the field along c at which the band's own path would run downhill throughout. Nothing is relaxed in a field, so it only estimates the intrinsic coercive field. Real films switch by nuclei and moving walls, at lower fields. The free path holds no atoms, and its barrier depends on the cell's size. It was searched with PET-MAD, on which its way between the saddles rests. The other methods have only the saddle that is highest in the main one.", "known_errors": ["The checks against measurements give mean differences, for r²SCAN+rVV10 unless another method is named. Our marks were set beforehand. A value's is in brackets, and changes between compositions or stresses have to be within 50% of their size, with 80% going the right way.", "The polarisation by the tetragonal route, against spontaneous ones inferred from Y-doped HfO2 films: 12% off on 3 values (mark 20%). This met our marks.", "That polarisation, against √3 times the remanent one of (111) HfO2 films with Ce, Y or Zr: 2.1 times as large on 5 values (mark 20%); the changes are 46% off; 2 of 2 go the right way. This missed our marks. A remanent value counts only the part of a film that is polar and switches.", "The steepest slope of a uniform reversal's energy against its polarisation, on the route where it's least, against the coercive fields along c of (111) HfO2 films with Ce, Y or Zr: 7.7 times as large on 5 values (mark 50%). This missed our marks. Films switch by nuclei and moving walls.", "Barriers have no measured values. Other dopants weren't checked, nor the effects of vacancies or strain.", "VASP's r²SCAN+rVV10 differs by 4% on 22 barriers (of 74 meV per formula unit on average).", "In undoped crystals, on 24 barriers (of 106 meV per formula unit on average), the differences from the RPA are 5% for r²SCAN+rVV10, 7% for r²SCAN, 5% for PBEsol, 9% for LDA and 12% for HSE06.", "The free path is searched twice, the second time harder, and the lower sound one is kept. ", "Our DFT code warns that the Berry phases' mesh is coarse, but 2×2×4 k-points changed 15 polarisations by 0.3% at most.", "Another quasi-random arrangement of the dopants changed 48 uniform barriers by 11% on average, and 37 meV per formula unit at most."], "doubts": ["Some of these results are doubtful; see the notes after them."], "starting_state": {"r²SCAN+rVV10": {"a_b_c_A": [5.387, 5.167, 5.047], "volume_per_cation_site_A3": 35.12, "by_element": {"Sr": {"coordination": 6.4, "bond_A": 2.464, "bader_charge_e": 1.6}, "Zr": {"coordination": 6.5, "bond_A": 2.153, "bader_charge_e": 2.69}, "O": {"coordination": 3.3, "bond_A": 2.155, "bader_charge_e": -1.35}}, "mean_anion_shifts_from_fluorite_A": {"tetragonal_along_a": 0.375, "polar_along_c": 0.255, "antipolar_along_c": 0.257}, "mean_stress_in_the_plane_GPa": 7.6}, "gap_eV": {"r²SCAN+rVV10": 3.88, "HSE06": 4.99}}, "uniform_reversal": {"by the tetragonal structure": {"motion": "The threefold oxygens go back through their fluorite sites, and the same layers end polar.", "barrier_meV_per_formula_unit": {"r²SCAN+rVV10": 35.5, "HSE06": 35.4}, "polarisation_uC_per_cm2": {"r²SCAN+rVV10": 40.7, "r²SCAN": 37.7, "PBEsol": 41.8, "LDA": 45.2}, "steepest_slope_as_a_field_there_and_back_MV_per_cm": {"r²SCAN+rVV10": [7.1, 3.7]}, "reversed_state's_energy_meV_per_formula_unit": {"r²SCAN+rVV10": 19.0, "r²SCAN": 17.3, "PBEsol": 16.6, "LDA": 17.9}, "no_field": "In r²SCAN, PBEsol and LDA the band takes another way, or is too irregular for one.", "r²SCAN+rVV10": {"tetragonal_minimum": "none, so the band may pass by other structures", "anions'_mean_travel_against_the_cations_A": 0.48, "effective_charge_of_an_anion_over_that_travel_e": -1.89, "images": {"charge_switched_uC_per_cm2": [0.0, 6.6, 14.2, 23.1, 32.8, 41.9, 42.7, 46.6, 50.2, 58.2, 66.6, 74.5, 81.3], "energy_meV_per_formula_unit": [0.0, 4.7, 16.1, 27.8, 33.4, 34.5, 34.6, 35.1, 35.4, 33.3, 28.6, 22.9, 19.0], "largest_force_left_eV_per_A": 0.05}}, "top": {"r²SCAN+rVV10": {"a_b_c_A": [5.387, 5.167, 5.058], "angles_deg": [90.6, 89.2, 90.0], "volume_per_cation_site_A3": 35.19, "by_element": {"Sr": {"coordination": 6.7, "bond_A": 2.443, "bader_charge_e": 1.59}, "Zr": {"coordination": 5.9, "bond_A": 2.133, "bader_charge_e": 2.69}, "O": {"coordination": 3.0, "bond_A": 2.137, "bader_charge_e": -1.35}}, "mean_anion_shifts_from_fluorite_A": {"tetragonal_along_a": 0.331, "polar_along_c": -0.039, "antipolar_along_c": -0.044}, "mean_stress_in_the_plane_GPa": 6.9}, "gap_eV": {"r²SCAN+rVV10": 4.14, "HSE06": 5.26}}}, "with the layers changing roles": {"motion": "The spacer layers turn polar as the polar ones turn into spacers. Halfway is the Pbcn structure, or the tetragonal one where the antipolar shift vanishes.", "barrier_meV_per_formula_unit": {"r²SCAN+rVV10": 20.8, "r²SCAN": 14.7, "PBEsol": 18.2, "LDA": 27.0}, "HSE06_along_the_band": {"about": "The r²SCAN+rVV10 top is image 12, where the start is 0. HSE06 was run on each inner image whose r²SCAN+rVV10 energy over the start is positive and exceeds 80% of HSE06's at that top, and its highest counts as its top. Its own path wasn't relaxed.", "energy_by_image_meV_per_formula_unit": {"2": 1.7, "10": -13.4, "11": 0.9, "12": 9.9, "13": 10.4, "the band's end": 10.8}}, "polarisation_uC_per_cm2": {"r²SCAN+rVV10": 41.2, "r²SCAN": 38.1, "PBEsol": 42.0, "LDA": 45.8}, "steepest_slope_as_a_field_there_and_back_MV_per_cm": {"r²SCAN+rVV10": [21.3, 13.6], "r²SCAN": [21.5, 15.7], "PBEsol": [24.4, 17.5], "LDA": [28.6, 16.9]}, "reversed_state's_energy_meV_per_formula_unit": {"r²SCAN+rVV10": 13.7, "r²SCAN": 11.9, "PBEsol": 13.4, "LDA": 15.9}, "antipolar_shift_near_halfway_A": {"r²SCAN+rVV10": 0.28, "r²SCAN": 0.28, "PBEsol": 0.28, "LDA": 0.28}, "r²SCAN+rVV10": {"note": "A structure on the way lies below both polar states, so they're only metastable against it.", "anions'_mean_travel_against_the_cations_A": 0.486, "effective_charge_of_an_anion_over_that_travel_e": -1.89, "images": {"charge_switched_uC_per_cm2": [0.0, 6.1, 13.2, 20.0, 28.5, 36.7, 41.9, 43.9, 44.5, 49.8, 58.0, 67.6, 74.6, 78.1, 82.4], "energy_meV_per_formula_unit": [0.0, 5.8, 12.6, 5.7, -1.0, -17.8, -32.5, -38.0, -32.5, -12.4, 11.4, 16.7, 20.7, 17.7, 13.7], "largest_force_left_eV_per_A": 0.06}}, "top": {"r²SCAN+rVV10": {"a_b_c_A": [5.387, 5.167, 5.081], "angles_deg": [90.3, 87.7, 90.0], "volume_per_cation_site_A3": 35.33, "by_element": {"Sr": {"coordination": 6.0, "bond_A": 2.428, "bader_charge_e": 1.6}, "Zr": {"coordination": 6.2, "bond_A": 2.136, "bader_charge_e": 2.69}, "O": {"coordination": 3.2, "bond_A": 2.141, "bader_charge_e": -1.35}}, "mean_anion_shifts_from_fluorite_A": {"tetragonal_along_a": 0.39, "polar_along_c": -0.186, "antipolar_along_c": 0.262}, "mean_stress_in_the_plane_GPa": 5.0}, "gap_eV": {"r²SCAN+rVV10": 3.95, "HSE06": 5.07}}}, "across the cation planes": {"motion": "The threefold oxygens go on through a plane of cations, by the Pbcm structure. That moves charge the opposite way to the other two routes.", "barrier_meV_per_formula_unit": {"r²SCAN+rVV10": 135.4, "r²SCAN": 153.2, "PBEsol": 138.2, "LDA": 126.7, "HSE06": 174.5}, "polarisation_uC_per_cm2": {"r²SCAN+rVV10": 68.0, "r²SCAN": 70.4, "PBEsol": 67.7, "LDA": 65.9}, "steepest_slope_as_a_field_there_and_back_MV_per_cm": {"r²SCAN+rVV10": [14.1, 14.1], "r²SCAN": [15.1, 15.1], "PBEsol": [14.4, 14.3], "LDA": [14.4, 14.3]}, "reversed_state's_energy_meV_per_formula_unit": {"r²SCAN+rVV10": 0.0, "r²SCAN": 0.0, "PBEsol": -0.1, "LDA": -0.1}, "r²SCAN+rVV10": {"anions'_mean_travel_against_the_cations_A": 0.732, "effective_charge_of_an_anion_over_that_travel_e": -2.07, "images": {"charge_switched_uC_per_cm2": [0.0, 8.6, 19.4, 33.0, 49.7, 67.9, 86.4, 103.0, 116.7, 127.4, 135.9], "energy_meV_per_formula_unit": [0.0, 8.1, 35.3, 77.3, 117.4, 135.2, 117.2, 77.0, 35.2, 8.1, 0.0], "largest_force_left_eV_per_A": 0.03}}, "top": {"r²SCAN+rVV10": {"a_b_c_A": [5.387, 5.167, 4.888], "volume_per_cation_site_A3": 34.02, "by_element": {"Sr": {"coordination": 6.5, "bond_A": 2.49, "bader_charge_e": 1.59}, "Zr": {"coordination": 6.3, "bond_A": 2.154, "bader_charge_e": 2.67}, "O": {"coordination": 3.1, "bond_A": 2.145, "bader_charge_e": -1.34}}, "mean_anion_shifts_from_fluorite_A": {"tetragonal_along_a": 0.356, "polar_along_c": 0.601, "antipolar_along_c": 0.601}, "mean_stress_in_the_plane_GPa": 8.8}, "gap_eV": {"r²SCAN+rVV10": 3.4, "HSE06": 4.51}}}}, "easiest_uniform_route": {"r²SCAN+rVV10": "with the layers changing roles"}, "lowest_free_path_found": {"search": "PET-MAD relaxed 14 paths, towards 3 reversed states. The one that was kept, by its r²SCAN+rVV10 top, began as the route with the layers changing roles, taken as a moving front. It has 2 high summits in PET-MAD, of which r²SCAN+rVV10 refined 1.", "barrier_meV_per_formula_unit": {"r²SCAN+rVV10": 19.6, "r²SCAN": 14.0, "PBEsol": 17.1, "LDA": 24.8}, "note": "Its rows of oxygen are in step at its top, as at a saddle of uniform reversal, though a single atom can lead the motion there.", "PET-MAD": {"deepest_well_on_the_way_under_both_polar_states_meV_per_formula_unit": 46}, "r²SCAN+rVV10": {"barrier_eV_per_cell": 0.63, "rows_of_oxygen_at_the_top": {"under a fifth of the way": 0, "on their way": 0, "over four fifths of the way": 16}}, "top": {"r²SCAN+rVV10": {"a_b_c_A": [5.387, 5.167, 5.081], "angles_deg": [90.4, 87.7, 90.0], "volume_per_cation_site_A3": 35.33, "by_element": {"Sr": {"coordination": 6.0, "bond_A": 2.43, "bader_charge_e": 1.6}, "Zr": {"coordination": 6.2, "bond_A": 2.137, "bader_charge_e": 2.69}, "O": {"coordination": 3.2, "bond_A": 2.142, "bader_charge_e": -1.35}}, "mean_anion_shifts_from_fluorite_A": {"tetragonal_along_a": 0.389, "polar_along_c": -0.186, "antipolar_along_c": 0.26}, "mean_stress_in_the_plane_GPa": 5.1}, "gap_eV": {"r²SCAN+rVV10": 3.95, "HSE06": 5.07}}}, "changes": {"from": "ZrO2 with Sr on 3.12% of the cation sites and compensating vacancies on 1.56% of the O sites, as a (001) film at 0% biaxial strain", "the barrier to uniform reversal by the tetragonal structure, in meV per formula unit": {"r²SCAN+rVV10": -3.4, "HSE06": -0.1, "methods_agree_on_the_sign": "too close to tell among these, but there is no value in r²SCAN, PBEsol and LDA", "note": "The other case's record lists a doubt on this."}, "the barrier to uniform reversal with the layers changing roles, in meV per formula unit": "Not compared, as the two cases' bands pass by different structures halfway.", "the barrier to uniform reversal across the cation planes, in meV per formula unit": {"r²SCAN+rVV10": 4.8, "r²SCAN": 10.7, "PBEsol": 3.1, "LDA": -6.0, "HSE06": 12.6, "methods_agree_on_the_sign": "no"}, "the barrier on the lowest free path found, in meV per formula unit": {"r²SCAN+rVV10": -12.4, "r²SCAN": -18.1, "PBEsol": -11.5, "LDA": -6.9, "methods_agree_on_the_sign": "yes", "note": "The two paths lead to different reversed states, by different routes, which the methods can rank differently. The two paths differ in kind, as only one has its rows in step at its top."}, "the polarisation that reverses by the tetragonal structure, in μC/cm²": {"r²SCAN+rVV10": -7.4, "r²SCAN": -8.6, "PBEsol": -7.1, "LDA": -5.3, "methods_agree_on_the_sign": "yes"}, "the polarisation that reverses across the cation planes, in μC/cm²": {"r²SCAN+rVV10": 3.5, "r²SCAN": 4.5, "PBEsol": 3.1, "LDA": 1.3, "methods_agree_on_the_sign": "yes"}}, "r²SCAN+rVV10_structure_at_the_top_with_the_layers_changing_roles": {"cell_A": [[10.774, 0.0, 0.0], [0.0, 10.334, 0.0], [0.415, -0.057, 10.153]], "fractional_positions": {"Sr": "0.0043 0.9889 0.0163", "Zr": "0.0149 0.9970 0.5385; 0.9854 0.2439 0.2692; 0.9815 0.2652 0.7833; 0.0109 0.4935 0.0412; 0.0229 0.4839 0.5229; 0.9850 0.7638 0.2846; 0.0062 0.7246 0.7472; 0.2292 0.9916 0.2785; 0.2345 0.0099 0.7665; 0.2603 0.2572 0.0379; 0.2733 0.2618 0.5233; 0.2369 0.5110 0.2655; 0.2339 0.4891 0.7886; 0.2695 0.7659 0.0267; 0.2623 0.7646 0.5338; 0.5255 0.9905 0.0264; 0.5110 0.9904 0.5371; 0.4862 0.2386 0.2667; 0.4825 0.2594 0.7825; 0.5092 0.4901 0.0380; 0.5176 0.4860 0.5292; 0.4806 0.7576 0.2828; 0.4869 0.7372 0.7648; 0.7305 0.9954 0.2853; 0.7384 0.0185 0.7651; 0.7609 0.2678 0.0414; 0.7697 0.2652 0.5303; 0.7341 0.5088 0.2809; 0.7362 0.5006 0.7880; 0.7601 0.7511 0.0398; 0.7622 0.7651 0.5410", "O": "0.1717 0.1104 0.1246; 0.0630 0.0940 0.3625; 0.1843 0.0943 0.5870; 0.0715 0.1026 0.8223; 0.1081 0.3690 0.1649; 0.1686 0.3852 0.4127; 0.1135 0.3599 0.6566; 0.1357 0.3568 0.9123; 0.1762 0.5979 0.1004; 0.0664 0.6011 0.3577; 0.1593 0.6148 0.6329; 0.0709 0.5901 0.8683; 0.1215 0.8477 0.1619; 0.1361 0.8622 0.4098; 0.1141 0.8655 0.6537; 0.1686 0.8669 0.8952; 0.4273 0.1529 0.0968; 0.3178 0.1540 0.3509; 0.4238 0.1509 0.6177; 0.3180 0.1561 0.8637; 0.3595 0.3861 0.1597; 0.4185 0.3683 0.4106; 0.3617 0.3936 0.6562; 0.3882 0.3930 0.9077; 0.4175 0.6460 0.1231; 0.3144 0.6576 0.3658; 0.4191 0.6490 0.6014; 0.3240 0.6465 0.8575; 0.3628 0.8967 0.1532; 0.3872 0.8907 0.4086; 0.3636 0.8871 0.6587; 0.4298 0.8646 0.9111; 0.6688 0.1071 0.1235; 0.5628 0.0906 0.3630; 0.6734 0.1012 0.5967; 0.5698 0.1005 0.8531; 0.6079 0.3654 0.1617; 0.6638 0.3811 0.4152; 0.6129 0.3627 0.6604; 0.6380 0.3675 0.9094; 0.6693 0.5973 0.1124; 0.5641 0.6002 0.3614; 0.6674 0.6097 0.6259; 0.5783 0.6071 0.8753; 0.6060 0.8563 0.1556; 0.6384 0.8605 0.4124; 0.6137 0.8675 0.6657; 0.7017 0.9009 0.9237; 0.9150 0.1740 0.1086; 0.8145 0.1539 0.3592; 0.9167 0.1520 0.6179; 0.8212 0.1600 0.8682; 0.8570 0.4018 0.1639; 0.9129 0.3726 0.4127; 0.8621 0.3965 0.6601; 0.8844 0.3997 0.9126; 0.9234 0.6567 0.1144; 0.8147 0.6601 0.3672; 0.9217 0.6470 0.5968; 0.8318 0.6682 0.8598; 0.8493 0.8814 0.1658; 0.8880 0.8926 0.4213; 0.8705 0.8852 0.6830"}}, "notes_on_the_results": {"doubts": ["In r²SCAN the band by the tetragonal structure settled on another way than in r²SCAN+rVV10, so its top (30.5 meV per formula unit) isn't counted as this route's barrier.", "In PBEsol the band by the tetragonal structure falls into another phase, and has its top between two forms of that, so its top (36.1 meV per formula unit) isn't counted as this route's barrier.", "In LDA the band by the tetragonal structure settled on another way than in r²SCAN+rVV10, so its top (36.0 meV per formula unit) isn't counted as this route's barrier.", "In r²SCAN+rVV10 the band with the layers changing roles passes through a structure 38 meV per formula unit below both polar states. The barrier that is given counts from the start, and the climb out of that structure is larger.", "On the route with the layers changing roles none of HSE06's inner points lies above the end, so it's given no barrier.", "In PET-MAD the free path passes through a structure 46 meV per formula unit below both polar states. The barrier that is given counts from the start, and the climb out of that structure is larger.", "The structure found as the free path's top lies no higher than an end of its path in HSE06 (9.0 meV per formula unit), so it's no top there, and isn't given as a barrier."]}, "run_times": ["tighter r²SCAN+rVV10 relaxations of the phases in our DFT code, 5 runs (95 atoms): 89 to 183 s each on 8 vCPUs (AMD EPYC, Intel Xeon).", "one route's r²SCAN+rVV10 relaxations and elastic bands in our DFT code, with starts and steps from PET-MAD, 3 runs (95 atoms): 717 to 1,955 s each on 8 vCPUs (Intel Xeon).", "a search for paths with PET-MAD, and its r²SCAN+rVV10 saddles in our DFT code, 2 runs (95 atoms): 1,213 to 1,301 s each on 16 vCPUs (AMD EPYC, Intel Xeon).", "r²SCAN+rVV10 single points in our DFT code, with a search for lower electronic states and Bader charges (95 atoms): 4,776 s on 8 vCPUs (Intel Xeon).", "the phases, bands and saddle relaxed again in r²SCAN, in our DFT code, with steps from PET-MAD (95 atoms): 8,320 s on 8 vCPUs (Intel Xeon).", "tighter r²SCAN relaxations of the phases in our DFT code (95 atoms): 317 s on 8 vCPUs (Intel Xeon).", "r²SCAN single points in our DFT code, with a search for lower electronic states (95 atoms): 1,455 s on 8 vCPUs (Intel Xeon).", "the phases, bands and saddle relaxed again in PBEsol, in our DFT code, with steps from PET-MAD (95 atoms): 7,017 s on 8 vCPUs (Intel Xeon).", "tighter PBEsol relaxations of the phases in our DFT code (95 atoms): 468 s on 8 vCPUs (Intel Xeon).", "PBEsol single points in our DFT code, with a search for lower electronic states (95 atoms): 493 s on 8 vCPUs (Intel Xeon).", "the phases, bands and saddle relaxed again in LDA, in our DFT code, with steps from PET-MAD (95 atoms): 4,266 s on 8 vCPUs (Intel Xeon).", "tighter LDA relaxations of the phases in our DFT code (95 atoms): 254 s on 8 vCPUs (Intel Xeon).", "LDA single points in our DFT code, with a search for lower electronic states (95 atoms): 324 s on 8 vCPUs (Intel Xeon).", "HSE06 single points in our DFT code, with a search for lower electronic states (95 atoms): 2,752 s on 16 vCPUs (Intel Xeon).", "r²SCAN+rVV10 single points in our DFT code, with a search for lower electronic states and Berry phases (95 atoms): 8,186 s on 8 vCPUs (Intel Xeon).", "r²SCAN single points in our DFT code, with a search for lower electronic states and Berry phases (95 atoms): 5,326 s on 8 vCPUs (Intel Xeon).", "PBEsol single points in our DFT code, with a search for lower electronic states and Berry phases (95 atoms): 989 s on 8 vCPUs (Intel Xeon).", "LDA single points in our DFT code, with a search for lower electronic states and Berry phases (95 atoms): 1,106 s on 8 vCPUs (Intel Xeon).", "HSE06 single points in our DFT code, with a search for lower electronic states, 2 runs (95 atoms): 12 to 39 s each on one H100."]}